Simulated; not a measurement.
{"material": "MoNi₄ on CdZnTe₂(001)", "family": "metallic compounds on III–V and II–VI semiconductors", "design": {"semiconductor": "CdZnTe2", "face": "(001)", "contact": "MoNi4"}, "name": "MoNi₄ on CdZnTe₂(001)", "semiconductor": "CdZnTe2", "semiconductor_face": "(001)", "contact": "MoNi4", "contact_structure": "relaxed from COD 1523776", "contact_space_group": "I4/m", "spin": "none, so any magnetic order is left out", "terminating_element": null, "segregated_element": null, "method": "Periodic cells of alternating semiconductor and contact, each with two interfaces and its own orientation of the contact, which takes the strain. The learned potential PET-MAD chose each cell's endings and arrangement. Our DFT code then relaxed all but the semiconductor's middle in r²SCAN (PAW, 480 eV). A barrier joins r²SCAN's Fermi level to the bulk's HSE06 band edges through the electrostatic potential in that middle, with spin–orbit coupling in the valence edge. It and the interface energy are means of the cell's two interfaces. The interface energy is against the bulk semiconductor and the strained contact, whose strain energy is the learned potential's, at the chemical potentials given, which are in the middle of any range that is left free, and against the pure element for any added atoms. That with no reservoir has each cell at the potentials that favour it least, of those that the two crystals allow with the difference between the two mixed elements held as given. A relaxation has settled once its forces are under 0.12 eV/Å and the next step promises under 0.03 eV, or once they are under 0.35 eV/Å and two steps have gained under 0.03 eV.", "check_against_measurements": {"summary": "This method failed its comparison with measurements on such contacts. Against 47 published barriers of cleanly laid contacts on III–V crystals, nearly all pure metals and two on an antimony-covered face, it was 0.30 eV off (root mean square), and 0.19 eV too low on average. The difference between two contacts on one crystal was 0.22 eV off, which is worse than the 0.17 eV of predicting none, though the difference between two semiconductors under one metal did beat that. These compounds, the ordered alloys and interface energies are unchecked. So these values are this method's, and aren't known to be a real contact's.", "properties": {}}, "notes": ["every interface is clean and at 0 K; the search lets the outer 3 to 4 Å of each crystal mix, which for a reactive metal can take up most or all of the contact, as that may be only 11 Å thick", "the search is short and can miss the lowest arrangement, and the barriers have no image lowering or band bending", "the k-mesh is shifted to leave out the zone's centre, so states at a band's very edge aren't sampled; a negative barrier means that the Fermi level lies in the band, and its size is rough", "VASP supplied the band edges' small steps from the k-mesh to the true extrema, and the spin–orbit shift", "the two mixed elements' chemical potentials differ as the energies of formation of CdTe and ZnTe do, or as nearly as the contact allows", "CdZnTe₂ is an ordered crystal, which stands for the alloy with equal parts", "a parent compound's calculated gap is 0.2 to 0.4 eV too narrow, so this crystal's is probably narrower than the real alloy's", "the comparison with measurements above has no II–VI crystal; in a separate one, electron barriers on ZnS, ZnTe and CdTe were nearly 0.4 eV too low"], "caution": "Some of these results are doubtful; see the notes after them.", "electron_barrier_eV": 0.97, "hole_barrier_eV": 0.51, "hse06_band_gap_eV": 1.48, "interface_energy_J_per_m2": 1.16, "interface_energy_with_no_reservoir_J_per_m2": 1.43, "values_are": "means over the cells", "cells_without_a_result": 0, "barrier_standard_error_eV": 0.08, "barrier_standard_error_is": "from the 0.14 eV by which such a contact's cells usually scatter", "chemical_potentials_against_the_elements_eV": {"Cd": -0.56, "Zn": -0.56, "Te": -0.56, "Mo": -0.09, "Ni": -0.02}, "cells": [{"contact_face": "(110)", "contact_strains_percent": [5.2, 0.8], "area_angstrom2": 119.8, "formula": "Cd24Mo24Ni128Te54Zn24", "electron_barrier_eV": 0.94, "hole_barrier_eV": 0.54, "interface_energy_J_per_m2": 0.99, "depth_of_the_deepest_atom_whose_bonding_differs_from_the_bulks_angstrom": 3.5, "k_mesh": [4, 2, 1], "largest_force_eV_per_angstrom": 0.031, "relaxation_settled": true, "thickest_mixed_layer_angstrom": 0.0, "contact_atoms": 152, "contact_atoms_over_3.6_angstrom_from_the_semiconductors": 90, "structure_from_the_learned_potential": {"lattice_angstrom": [[4.468, 8.936, 0.0], [-8.936, 8.936, 0.0], [-4.144, 1.085, 41.41]], "species": ["Mo", "Mo", "Mo", "Mo", "Mo", "Mo", "Mo", "Mo", "Ni", "Ni", "Ni", "Ni", "Ni", "Ni", "Ni", "Ni", "Ni", "Ni", "Ni", "Ni", "Ni", "Ni", "Ni", "Ni", "Ni", "Ni", "Ni", "Ni", "Ni", "Ni", "Ni", "Ni", "Ni", "Ni", "Ni", "Ni", "Ni", "Ni", "Ni", "Ni", "Te", "Te", "Te", "Te", "Te", "Te", "Cd", "Cd", "Cd", "Cd", "Cd", "Cd", "Te", "Te", "Te", "Te", "Te", "Te", "Zn", "Zn", "Zn", "Zn", "Zn", "Zn", "Te", "Te", "Te", "Te", "Te", "Te", "Cd", "Cd", "Cd", "Cd", "Cd", "Cd", "Te", "Te", "Te", "Te", "Te", "Te", "Zn", "Zn", "Zn", "Zn", "Zn", "Zn", "Te", "Te", "Te", "Te", "Te", "Te", "Cd", "Cd", "Cd", "Cd", "Cd", "Cd", "Te", "Te", "Te", "Te", "Te", "Te", "Zn", "Zn", "Zn", "Zn", "Zn", "Zn", "Te", "Te", "Te", "Te", "Te", "Te", "Cd", "Cd", "Cd", "Cd", "Cd", "Cd", "Te", "Te", "Te", "Te", "Te", "Te", "Zn", "Zn", "Zn", "Zn", "Te", "Te", "Te", "Te", "Te", "Zn", "Te", "Zn", "Ni", "Ni", "Ni", "Ni", "Ni", "Ni", "Ni", "Ni", "Ni", "Ni", "Ni", "Ni", "Ni", "Ni", "Ni", "Ni", "Ni", "Ni", "Ni", "Ni", "Ni", "Ni", "Ni", "Ni", "Ni", "Ni", "Ni", "Ni", "Ni", "Ni", "Ni", "Ni", "Mo", "Mo", "Mo", "Mo", "Mo", "Mo", "Mo", "Mo", "Ni", "Ni", "Ni", "Ni", "Ni", "Ni", "Ni", "Ni", "Ni", "Ni", "Ni", "Ni", "Ni", "Ni", "Ni", "Ni", "Ni", "Ni", "Ni", "Ni", "Ni", "Ni", "Ni", "Ni", "Ni", "Ni", "Ni", "Ni", "Ni", "Ni", "Ni", "Ni", "Mo", "Mo", "Mo", "Mo", "Mo", "Mo", "Mo", "Mo", "Ni", "Ni", "Ni", "Ni", "Ni", "Ni", "Ni", "Ni", "Ni", "Ni", "Ni", "Ni", "Ni", "Ni", "Ni", "Ni", "Ni", "Ni", "Ni", "Ni", "Ni", "Ni", "Ni", "Ni", "Ni", "Ni", "Ni", "Ni", "Ni", "Ni", "Ni", "Ni"], "cartesian_positions_angstrom": [[-1.546, 4.866, -16.68], [0.113, 11.555, -16.67], [1.255, 7.118, -16.657], [-3.784, 13.807, -16.656], [-2.671, 9.335, -16.657], [-0.423, 0.405, -16.65], [-6.577, 11.571, -16.643], [-5.45, 7.097, -16.634], [-3.979, 5.106, -15.914], [-0.056, 2.879, -15.904], [-5.082, 9.581, -15.884], [-3.405, 16.284, -15.882], [1.624, 9.589, -15.877], [-2.298, 11.818, -15.87], [-6.19, 14.066, -15.868], [-1.168, 7.367, -15.867], [0.354, 5.356, -15.171], [-2.482, 3.108, -15.164], [-0.778, 9.778, -15.14], [3.135, 7.58, -15.129], [-4.68, 12.067, -15.126], [-1.924, 14.257, -15.122], [-3.576, 7.626, -15.113], [-7.5, 9.841, -15.102], [-2.141, 5.676, -14.399], [-6.034, 7.926, -14.336], [-3.25, 10.1, -14.337], [-0.947, 1.226, -14.34], [-7.189, 12.35, -14.336], [-0.468, 12.305, -14.337], [-4.33, 14.56, -14.306], [0.704, 7.881, -14.305], [-5.641, 10.346, -13.656], [-0.633, 3.618, -13.658], [-4.503, 5.881, -13.65], [-3.895, 17.024, -13.589], [1.174, 10.338, -13.475], [2.269, 5.839, -13.462], [-1.728, 7.942, -13.448], [-2.793, 12.484, -13.418], [-0.145, 5.943, -12.798], [-1.272, 10.326, -12.774], [-3.044, 3.942, -12.78], [2.692, 8.379, -12.721], [-2.373, 15.023, -12.719], [-5.276, 12.696, -12.711], [-4.241, 8.391, -12.522], [-7.987, 10.585, -12.427], [-2.196, 7.251, -10.835], [2.053, 10.792, -10.794], [-2.546, 11.924, -10.675], [2.431, 6.163, -10.696], [0.059, 2.107, -9.547], [-4.587, 6.81, -9.424], [-4.174, 15.521, -9.322], [-4.803, 11.177, -9.3], [0.064, 6.711, -9.188], [-0.164, 11.259, -9.156], [-4.448, 4.657, -7.83], [-4.459, 8.964, -7.879], [-4.473, 13.358, -7.836], [0.017, -0.105, -7.914], [-0.005, 4.347, -7.865], [-0.007, 8.971, -7.735], [-2.234, 13.403, -6.376], [-6.702, 8.936, -6.376], [2.234, 4.468, -6.376], [2.234, 8.936, -6.376], [-2.234, 4.468, -6.376], [-2.234, 8.936, -6.376], [-2.234, 11.169, -4.653], [-6.702, 6.702, -4.653], [-6.702, 11.169, -4.653], [2.234, 6.702, -4.653], [-2.234, 2.234, -4.653], [-2.234, 6.702, -4.653], [0.0, 11.169, -2.929], [-4.468, 6.702, -2.929], [-4.468, 11.169, -2.929], [-4.468, 15.637, -2.929], [0.0, 2.234, -2.929], [0.0, 6.702, -2.929], [-4.468, 4.468, -1.464], [-4.468, 8.936, -1.464], [-4.468, 13.403, -1.464], [0.0, 0.0, -1.464], [0.0, 4.468, -1.464], [0.0, 8.936, -1.464], [-2.234, 13.403, 0.0], [-6.702, 8.936, 0.0], [2.234, 4.468, 0.0], [2.234, 8.936, 0.0], [-2.234, 4.468, 0.0], [-2.234, 8.936, 0.0], [-2.234, 11.169, 1.724], [-6.702, 6.702, 1.724], [-6.702, 11.169, 1.724], [2.234, 6.702, 1.724], [-2.234, 2.234, 1.724], [-2.234, 6.702, 1.724], [0.0, 11.169, 3.447], [-4.468, 6.702, 3.447], [-4.468, 11.169, 3.447], [-4.468, 15.637, 3.447], [0.0, 2.234, 3.447], [0.0, 6.702, 3.447], [-4.468, 4.468, 4.912], [-4.468, 8.936, 4.912], [-4.468, 13.403, 4.912], [0.0, 0.0, 4.912], [0.0, 4.468, 4.912], [0.0, 8.936, 4.912], [-2.234, 13.403, 6.376], [-6.702, 8.936, 6.376], [2.234, 4.468, 6.376], [2.234, 8.936, 6.376], [-2.234, 4.468, 6.376], [-2.234, 8.936, 6.376], [-2.169, 11.17, 8.001], [-6.631, 6.7, 8.188], [-6.762, 11.144, 8.116], [2.265, 6.684, 8.129], [-2.248, 2.217, 8.088], [-2.234, 6.682, 8.167], [-0.057, 2.763, 9.716], [-0.034, 11.453, 9.769], [-4.403, 11.188, 9.717], [-4.434, 15.768, 9.84], [0.023, 6.544, 9.909], [-4.394, 6.707, 10.086], [-0.144, 9.004, 10.162], [-4.42, 13.507, 11.054], [-4.171, 9.017, 11.322], [-0.343, 2.165, 12.15], [-2.353, 13.498, 12.966], [-1.415, 8.994, 12.961], [2.486, 6.764, 13.006], [-7.948, 8.817, 13.0], [1.412, 11.381, 13.013], [-4.11, 6.746, 13.057], [-5.332, 11.288, 13.088], [-0.195, 4.577, 13.181], [-4.841, 13.716, 13.699], [-3.808, 9.226, 13.731], [2.993, 9.269, 13.777], [-0.977, 11.456, 13.871], [0.121, 6.96, 13.869], [-2.582, 4.804, 13.899], [-6.476, 6.922, 13.898], [-7.666, 11.459, 13.917], [-1.069, 2.73, 14.576], [-2.219, 7.166, 14.57], [0.589, 9.434, 14.577], [-4.463, 16.081, 14.604], [1.711, 4.945, 14.612], [-3.325, 11.67, 14.615], [-4.943, 4.972, 14.615], [-6.107, 9.366, 14.626], [-1.884, 9.696, 15.392], [2.039, 7.499, 15.399], [-4.624, 7.484, 15.386], [-2.984, 14.151, 15.406], [-8.56, 9.692, 15.404], [-0.749, 5.268, 15.432], [0.947, 11.974, 15.425], [-5.77, 11.98, 15.448], [-4.267, 9.941, 16.141], [2.435, 9.953, 16.142], [-5.375, 14.412, 16.159], [-3.135, 5.512, 16.158], [-0.364, 7.727, 16.162], [0.748, 3.268, 16.174], [-7.064, 7.701, 16.171], [-1.471, 12.184, 16.175], [-5.56, 5.74, 16.918], [0.018, 10.2, 16.912], [1.141, 5.736, 16.932], [-2.772, 7.962, 16.928], [3.921, 7.96, 16.932], [-1.646, 3.499, 16.937], [-6.69, 10.197, 16.933], [-3.88, 12.43, 16.948], [-1.28, 5.99, 17.735], [-2.402, 10.445, 17.699], [-6.315, 12.687, 17.731], [0.394, 12.694, 17.714], [-3.517, 14.911, 17.708], [1.505, 8.222, 17.708], [-5.196, 8.218, 17.708], [-0.173, 1.511, 17.704], [0.226, 3.989, 18.521], [-0.89, 8.458, 18.51], [-4.807, 10.677, 18.506], [1.893, 10.682, 18.502], [-2.004, 12.926, 18.512], [3.017, 6.217, 18.515], [-3.688, 6.218, 18.512], [-7.6, 8.451, 18.509], [0.597, 6.48, 19.272], [-0.524, 10.941, 19.254], [-4.435, 13.178, 19.27], [-2.201, 4.242, 19.267], [-6.11, 6.476, 19.264], [3.38, 8.707, 19.266], [-3.318, 8.71, 19.262], [-7.234, 10.937, 19.266], [2.096, 4.477, 20.069], [0.982, 8.944, 20.062], [-2.93, 11.178, 20.05], [-0.699, 2.241, 20.058], [-0.133, 13.413, 20.06], [-4.044, 15.645, 20.064], [-1.81, 6.717, 20.063], [-5.723, 8.941, 20.058], [2.473, 6.959, 20.85], [1.352, 11.425, 20.838], [-2.555, 13.661, 20.839], [-0.324, 4.727, 20.846], [-4.23, 6.962, 20.841], [-8.144, 9.188, 20.845], [-1.437, 9.198, 20.839], [-5.353, 11.423, 20.838], [0.052, 7.212, 21.632], [-1.068, 11.677, 21.617], [-4.979, 13.909, 21.626], [-2.74, 4.978, 21.622], [-6.649, 7.208, 21.63], [2.841, 9.445, 21.629], [-3.858, 9.446, 21.621], [1.16, 2.738, 21.627], [1.552, 5.21, 22.422], [0.442, 9.68, 22.42], [-3.472, 11.909, 22.409], [-1.237, 2.976, 22.421], [-5.14, 5.207, 22.412], [-4.585, 16.378, 22.428], [-2.349, 7.452, 22.42], [-6.26, 9.675, 22.416], [1.93, 7.706, 23.18], [0.811, 12.167, 23.168], [-3.104, 14.394, 23.169], [-0.87, 5.469, 23.179], [-4.772, 7.707, 23.178], [0.247, 0.992, 23.178], [-1.98, 9.941, 23.172], [-5.903, 12.169, 23.17], [-5.515, 14.634, 23.974], [2.314, 10.174, 23.979], [-1.599, 12.402, 23.961], [0.633, 3.472, 23.976], [-3.261, 5.706, 23.961], [-7.175, 7.938, 23.978], [-0.476, 7.943, 23.977], [-4.383, 10.172, 23.967]]}, "structure_relaxed_in_r2scan": {"lattice_angstrom": [[4.468, 8.936, 0.0], [-8.936, 8.936, 0.0], [-4.178, 1.137, 41.386]], "species": ["Mo", "Mo", "Mo", "Mo", "Mo", "Mo", "Mo", "Mo", "Ni", "Ni", "Ni", "Ni", "Ni", "Ni", "Ni", "Ni", "Ni", "Ni", "Ni", "Ni", "Ni", "Ni", "Ni", "Ni", "Ni", "Ni", "Ni", "Ni", "Ni", "Ni", "Ni", "Ni", "Ni", "Ni", "Ni", "Ni", "Ni", "Ni", "Ni", "Ni", "Te", "Te", "Te", "Te", "Te", "Te", "Cd", "Cd", "Cd", "Cd", "Cd", "Cd", "Te", "Te", "Te", "Te", "Te", "Te", "Zn", "Zn", "Zn", "Zn", "Zn", "Zn", "Te", "Te", "Te", "Te", "Te", "Te", "Cd", "Cd", "Cd", "Cd", "Cd", "Cd", "Te", "Te", "Te", "Te", "Te", "Te", "Zn", "Zn", "Zn", "Zn", "Zn", "Zn", "Te", "Te", "Te", "Te", "Te", "Te", "Cd", "Cd", "Cd", "Cd", "Cd", "Cd", "Te", "Te", "Te", "Te", "Te", "Te", "Zn", "Zn", "Zn", "Zn", "Zn", "Zn", "Te", "Te", "Te", "Te", "Te", "Te", "Cd", "Cd", "Cd", "Cd", "Cd", "Cd", "Te", "Te", "Te", "Te", "Te", "Te", "Zn", "Zn", "Zn", "Zn", "Te", "Te", "Te", "Te", "Te", "Zn", "Te", "Zn", "Ni", "Ni", "Ni", "Ni", "Ni", "Ni", "Ni", "Ni", "Ni", "Ni", "Ni", "Ni", "Ni", "Ni", "Ni", "Ni", "Ni", "Ni", "Ni", "Ni", "Ni", "Ni", "Ni", "Ni", "Ni", "Ni", "Ni", "Ni", "Ni", "Ni", "Ni", "Ni", "Mo", "Mo", "Mo", "Mo", "Mo", "Mo", "Mo", "Mo", "Ni", "Ni", "Ni", "Ni", "Ni", "Ni", "Ni", "Ni", "Ni", "Ni", "Ni", "Ni", "Ni", "Ni", "Ni", "Ni", "Ni", "Ni", "Ni", "Ni", "Ni", "Ni", "Ni", "Ni", "Ni", "Ni", "Ni", "Ni", "Ni", "Ni", "Ni", "Ni", "Mo", "Mo", "Mo", "Mo", "Mo", "Mo", "Mo", "Mo", "Ni", "Ni", "Ni", "Ni", "Ni", "Ni", "Ni", "Ni", "Ni", "Ni", "Ni", "Ni", "Ni", "Ni", "Ni", "Ni", "Ni", "Ni", "Ni", "Ni", "Ni", "Ni", "Ni", "Ni", "Ni", "Ni", "Ni", "Ni", "Ni", "Ni", "Ni", "Ni"], "cartesian_positions_angstrom": [[-1.534, 4.84, -16.687], [0.118, 11.536, -16.678], [1.264, 7.102, -16.667], [-3.778, 13.795, -16.673], [-2.66, 9.322, -16.668], [-0.416, 0.39, -16.656], [-6.567, 11.555, -16.647], [-5.437, 7.076, -16.638], [-3.96, 5.076, -15.917], [-0.037, 2.851, -15.903], [-5.068, 9.558, -15.887], [-3.393, 16.261, -15.886], [1.639, 9.559, -15.87], [-2.281, 11.804, -15.868], [-6.174, 14.042, -15.861], [-1.155, 7.345, -15.868], [0.356, 5.364, -15.172], [-2.499, 3.099, -15.158], [-0.78, 9.778, -15.134], [3.13, 7.57, -15.117], [-4.667, 12.073, -15.114], [-1.927, 14.25, -15.122], [-3.571, 7.63, -15.123], [-7.506, 9.836, -15.101], [-2.146, 5.675, -14.415], [-6.046, 7.934, -14.356], [-3.26, 10.125, -14.352], [-0.963, 1.242, -14.345], [-7.206, 12.364, -14.343], [-0.48, 12.308, -14.338], [-4.328, 14.565, -14.322], [0.688, 7.882, -14.312], [-5.668, 10.351, -13.668], [-0.651, 3.622, -13.665], [-4.5, 5.894, -13.674], [-3.901, 17.035, -13.598], [1.171, 10.335, -13.461], [2.285, 5.826, -13.452], [-1.754, 7.914, -13.437], [-2.784, 12.492, -13.4], [-0.135, 5.938, -12.808], [-1.297, 10.312, -12.77], [-3.064, 3.955, -12.788], [2.677, 8.393, -12.73], [-2.38, 15.055, -12.727], [-5.281, 12.701, -12.717], [-4.253, 8.402, -12.549], [-8.011, 10.58, -12.432], [-2.227, 7.227, -10.837], [2.049, 10.792, -10.776], [-2.549, 11.997, -10.676], [2.397, 6.188, -10.669], [0.077, 2.106, -9.554], [-4.615, 6.803, -9.419], [-4.177, 15.518, -9.332], [-4.791, 11.167, -9.3], [0.03, 6.717, -9.175], [-0.173, 11.269, -9.162], [-4.444, 4.663, -7.824], [-4.454, 8.961, -7.873], [-4.475, 13.358, -7.837], [0.013, -0.116, -7.915], [-0.008, 4.346, -7.857], [-0.007, 8.981, -7.734], [-2.234, 13.403, -6.376], [-6.702, 8.936, -6.376], [2.234, 4.468, -6.376], [2.234, 8.936, -6.376], [-2.234, 4.468, -6.376], [-2.234, 8.936, -6.376], [-2.234, 11.169, -4.653], [-6.702, 6.702, -4.653], [-6.702, 11.169, -4.653], [2.234, 6.702, -4.653], [-2.234, 2.234, -4.653], [-2.234, 6.702, -4.653], [0.0, 11.169, -2.929], [-4.468, 6.702, -2.929], [-4.468, 11.169, -2.929], [-4.468, 15.637, -2.929], [0.0, 2.234, -2.929], [0.0, 6.702, -2.929], [-4.468, 4.468, -1.464], [-4.468, 8.936, -1.464], [-4.468, 13.403, -1.464], [0.0, 0.0, -1.464], [0.0, 4.468, -1.464], [0.0, 8.936, -1.464], [-2.234, 13.403, 0.0], [-6.702, 8.936, 0.0], [2.234, 4.468, 0.0], [2.234, 8.936, 0.0], [-2.234, 4.468, 0.0], [-2.234, 8.936, 0.0], [-2.234, 11.169, 1.724], [-6.702, 6.702, 1.724], [-6.702, 11.169, 1.724], [2.234, 6.702, 1.724], [-2.234, 2.234, 1.724], [-2.234, 6.702, 1.724], [0.0, 11.169, 3.447], [-4.468, 6.702, 3.447], [-4.468, 11.169, 3.447], [-4.468, 15.637, 3.447], [0.0, 2.234, 3.447], [0.0, 6.702, 3.447], [-4.468, 4.468, 4.912], [-4.468, 8.936, 4.912], [-4.468, 13.403, 4.912], [0.0, 0.0, 4.912], [0.0, 4.468, 4.912], [0.0, 8.936, 4.912], [-2.234, 13.403, 6.376], [-6.702, 8.936, 6.376], [2.234, 4.468, 6.376], [2.234, 8.936, 6.376], [-2.234, 4.468, 6.376], [-2.234, 8.936, 6.376], [-2.157, 11.17, 7.993], [-6.641, 6.695, 8.185], [-6.764, 11.146, 8.113], [2.264, 6.68, 8.119], [-2.267, 2.216, 8.088], [-2.23, 6.682, 8.165], [-0.061, 2.736, 9.73], [-0.04, 11.471, 9.778], [-4.396, 11.19, 9.712], [-4.435, 15.76, 9.834], [0.03, 6.556, 9.893], [-4.387, 6.71, 10.111], [-0.102, 9.016, 10.124], [-4.451, 13.505, 11.072], [-4.186, 9.034, 11.304], [-0.302, 2.124, 12.166], [-2.317, 13.455, 12.99], [-1.399, 8.922, 12.993], [2.487, 6.742, 13.018], [-7.905, 8.771, 13.02], [1.443, 11.351, 13.025], [-4.086, 6.711, 13.035], [-5.322, 11.275, 13.105], [-0.167, 4.532, 13.208], [-4.84, 13.716, 13.69], [-3.822, 9.2, 13.728], [3.007, 9.266, 13.771], [-0.959, 11.422, 13.88], [0.114, 6.926, 13.874], [-2.549, 4.79, 13.911], [-6.444, 6.896, 13.925], [-7.654, 11.418, 13.941], [-1.054, 2.686, 14.604], [-2.226, 7.141, 14.59], [0.606, 9.417, 14.588], [-4.454, 16.066, 14.62], [1.737, 4.917, 14.636], [-3.311, 11.65, 14.624], [-4.917, 4.943, 14.629], [-6.094, 9.346, 14.65], [-1.885, 9.677, 15.391], [2.047, 7.481, 15.397], [-4.611, 7.473, 15.394], [-2.986, 14.131, 15.398], [-8.552, 9.648, 15.408], [-0.742, 5.256, 15.451], [0.954, 11.952, 15.424], [-5.749, 11.968, 15.452], [-4.269, 9.949, 16.152], [2.429, 9.951, 16.146], [-5.375, 14.418, 16.164], [-3.139, 5.515, 16.172], [-0.374, 7.733, 16.161], [0.743, 3.276, 16.189], [-7.072, 7.704, 16.181], [-1.475, 12.188, 16.173], [-5.561, 5.737, 16.928], [0.018, 10.194, 16.928], [1.142, 5.732, 16.949], [-2.774, 7.956, 16.947], [3.916, 7.949, 16.956], [-1.647, 3.494, 16.958], [-6.691, 10.202, 16.944], [-3.876, 12.429, 16.97], [-1.275, 5.987, 17.734], [-2.395, 10.436, 17.693], [-6.307, 12.677, 17.728], [0.399, 12.686, 17.709], [-3.508, 14.902, 17.704], [1.506, 8.21, 17.704], [-5.193, 8.211, 17.701], [-0.169, 1.501, 17.696], [0.222, 3.997, 18.521], [-0.898, 8.466, 18.508], [-4.812, 10.683, 18.502], [1.889, 10.688, 18.497], [-2.004, 12.934, 18.508], [3.009, 6.218, 18.514], [-3.697, 6.223, 18.512], [-7.606, 8.464, 18.506], [0.592, 6.481, 19.279], [-0.531, 10.946, 19.258], [-4.442, 13.184, 19.279], [-2.207, 4.245, 19.272], [-6.116, 6.479, 19.266], [3.372, 8.712, 19.272], [-3.324, 8.714, 19.266], [-7.238, 10.94, 19.27], [2.082, 4.493, 20.064], [0.967, 8.96, 20.054], [-2.943, 11.193, 20.04], [-0.715, 2.258, 20.048], [-0.147, 13.425, 20.05], [-4.059, 15.662, 20.053], [-1.824, 6.732, 20.055], [-5.737, 8.956, 20.051], [2.463, 6.97, 20.844], [1.345, 11.434, 20.832], [-2.563, 13.671, 20.831], [-0.336, 4.738, 20.841], [-4.24, 6.972, 20.835], [-8.152, 9.198, 20.838], [-1.443, 9.206, 20.833], [-5.362, 11.434, 20.831], [0.05, 7.214, 21.63], [-1.07, 11.68, 21.613], [-4.981, 13.914, 21.62], [-2.745, 4.982, 21.616], [-6.652, 7.211, 21.623], [2.839, 9.449, 21.625], [-3.86, 9.448, 21.614], [1.155, 2.74, 21.621], [1.539, 5.224, 22.404], [0.428, 9.701, 22.404], [-3.484, 11.924, 22.388], [-1.253, 2.997, 22.408], [-5.155, 5.224, 22.395], [-4.597, 16.397, 22.411], [-2.363, 7.47, 22.4], [-6.274, 9.692, 22.399], [1.918, 7.726, 23.168], [0.798, 12.183, 23.156], [-3.118, 14.409, 23.154], [-0.893, 5.481, 23.173], [-4.787, 7.724, 23.169], [0.231, 1.008, 23.166], [-1.995, 9.961, 23.164], [-5.922, 12.187, 23.158], [-5.539, 14.671, 23.958], [2.288, 10.204, 23.971], [-1.627, 12.436, 23.954], [0.605, 3.506, 23.969], [-3.29, 5.74, 23.953], [-7.199, 7.968, 23.97], [-0.505, 7.98, 23.968], [-4.411, 10.208, 23.957]]}}, {"contact_face": "(211)", "contact_strains_percent": [0.6, -3.9], "area_angstrom2": 79.8, "formula": "Cd16Mo15Ni70Te36Zn16", "electron_barrier_eV": 1.11, "hole_barrier_eV": 0.37, "interface_energy_J_per_m2": 1.22, "depth_of_the_deepest_atom_whose_bonding_differs_from_the_bulks_angstrom": 3.4, "k_mesh": [4, 4, 1], "largest_force_eV_per_angstrom": 0.039, "relaxation_settled": true, "thickest_mixed_layer_angstrom": 0.0, "contact_atoms": 85, "contact_atoms_over_3.6_angstrom_from_the_semiconductors": 49, "structure_from_the_learned_potential": {"lattice_angstrom": [[8.936, 0.0, 0.0], [0.0, 8.936, 0.0], [-1.912, 1.244, 38.649]], "species": ["Ni", "Ni", "Ni", "Ni", "Ni", "Ni", "Ni", "Ni", "Ni", "Mo", "Mo", "Mo", "Ni", "Ni", "Ni", "Ni", "Ni", "Ni", "Ni", "Ni", "Ni", "Ni", "Ni", "Te", "Te", "Te", "Te", "Cd", "Cd", "Cd", "Cd", "Te", "Te", "Te", "Te", "Zn", "Zn", "Zn", "Zn", "Te", "Te", "Te", "Te", "Cd", "Cd", "Cd", "Cd", "Te", "Te", "Te", "Te", "Zn", "Zn", "Zn", "Zn", "Te", "Te", "Te", "Te", "Cd", "Cd", "Cd", "Cd", "Te", "Te", "Te", "Te", "Zn", "Zn", "Zn", "Zn", "Te", "Te", "Te", "Te", "Cd", "Cd", "Cd", "Cd", "Te", "Te", "Te", "Te", "Zn", "Zn", "Te", "Te", "Te", "Te", "Zn", "Zn", "Ni", "Ni", "Ni", "Ni", "Ni", "Ni", "Ni", "Ni", "Ni", "Ni", "Ni", "Mo", "Mo", "Mo", "Ni", "Ni", "Ni", "Ni", "Ni", "Ni", "Ni", "Ni", "Ni", "Ni", "Ni", "Ni", "Mo", "Mo", "Mo", "Ni", "Ni", "Ni", "Ni", "Ni", "Ni", "Ni", "Ni", "Ni", "Ni", "Ni", "Ni", "Mo", "Mo", "Mo", "Ni", "Ni", "Ni", "Ni", "Ni", "Ni", "Ni", "Ni", "Ni", "Ni", "Ni", "Ni", "Mo", "Mo", "Mo", "Ni", "Ni", "Ni"], "cartesian_positions_angstrom": [[5.525, 4.998, -16.262], [8.506, 2.008, -16.221], [2.568, 7.934, -16.143], [3.116, 4.539, -15.796], [6.088, 1.557, -15.786], [0.128, 7.485, -15.72], [0.689, 4.136, -15.398], [3.669, 1.095, -15.348], [6.654, 7.06, -15.357], [7.178, 3.712, -15.064], [4.238, 6.642, -14.973], [1.227, 0.694, -14.923], [7.77, 0.325, -14.578], [4.79, 3.27, -14.562], [1.8, 6.238, -14.456], [2.336, 2.846, -14.119], [5.35, 8.693, -14.08], [8.202, 5.773, -14.063], [8.85, 2.421, -13.751], [2.861, 8.25, -13.552], [3.663, 4.982, -13.333], [0.468, 7.916, -13.26], [6.482, 1.977, -13.227], [4.001, 1.51, -12.822], [1.086, 4.531, -12.735], [6.204, 4.509, -12.607], [7.184, 8.596, -12.244], [4.702, 7.04, -12.017], [1.158, 1.098, -11.805], [1.89, 7.177, -11.025], [6.753, 2.228, -10.516], [0.284, 2.144, -9.296], [4.283, 6.791, -9.291], [8.613, 6.656, -9.371], [4.278, 2.282, -9.311], [0.003, -0.142, -7.854], [0.054, 4.566, -7.853], [4.469, 0.103, -7.836], [4.461, 4.462, -7.859], [6.702, 8.936, -6.376], [6.702, 4.468, -6.376], [2.234, 0.0, -6.376], [2.234, 4.468, -6.376], [6.702, 6.702, -4.653], [6.702, 2.234, -4.653], [2.234, 6.702, -4.653], [2.234, 2.234, -4.653], [8.936, 6.702, -2.929], [0.0, 2.234, -2.929], [4.468, 6.702, -2.929], [4.468, 2.234, -2.929], [0.0, 0.0, -1.464], [0.0, 4.468, -1.464], [4.468, 0.0, -1.464], [4.468, 4.468, -1.464], [6.702, 8.936, 0.0], [6.702, 4.468, 0.0], [2.234, 0.0, 0.0], [2.234, 4.468, 0.0], [6.702, 6.702, 1.724], [6.702, 2.234, 1.724], [2.234, 6.702, 1.724], [2.234, 2.234, 1.724], [8.936, 6.702, 3.447], [0.0, 2.234, 3.447], [4.468, 6.702, 3.447], [4.468, 2.234, 3.447], [0.0, 0.0, 4.912], [0.0, 4.468, 4.912], [4.468, 0.0, 4.912], [4.468, 4.468, 4.912], [6.702, 8.936, 6.376], [6.702, 4.468, 6.376], [2.234, 0.0, 6.376], [2.234, 4.468, 6.376], [6.579, 6.704, 8.145], [6.799, 2.238, 8.061], [2.304, 6.706, 8.155], [2.264, 2.228, 8.115], [4.566, 2.093, 9.718], [8.889, 6.908, 9.772], [8.946, 1.99, 9.897], [4.443, 6.796, 10.063], [0.102, 4.462, 10.149], [4.395, 4.357, 10.874], [1.911, 4.683, 12.338], [2.985, 1.137, 12.612], [6.907, 8.305, 12.845], [6.418, 3.925, 13.109], [0.256, 0.909, 13.319], [3.492, 6.904, 13.342], [3.918, 3.463, 13.576], [0.982, 6.49, 13.739], [7.506, 6.033, 14.037], [1.514, 2.943, 14.066], [4.68, 8.942, 14.078], [2.101, 8.552, 14.523], [8.04, 2.601, 14.572], [5.086, 5.533, 14.579], [5.622, 2.164, 14.9], [8.587, 8.092, 14.894], [2.662, 5.117, 14.956], [0.236, 4.679, 15.315], [3.23, 1.704, 15.387], [6.179, 7.622, 15.43], [0.743, 1.289, 15.766], [3.746, 7.231, 15.778], [6.738, 4.28, 15.809], [1.316, 6.841, 16.159], [7.266, 0.853, 16.183], [4.294, 3.824, 16.178], [4.872, 0.408, 16.587], [1.876, 3.362, 16.595], [7.85, 6.348, 16.623], [2.432, 8.916, 17.003], [5.405, 5.916, 17.044], [8.39, 2.948, 17.026], [5.965, 2.516, 17.431], [8.929, 8.481, 17.426], [2.966, 5.49, 17.428], [3.522, 2.08, 17.862], [6.503, 8.04, 17.877], [0.542, 5.048, 17.832], [1.097, 1.658, 18.259], [4.074, 7.619, 18.248], [7.061, 4.631, 18.272], [7.608, 1.2, 18.723], [1.639, 7.156, 18.689], [4.619, 4.165, 18.699], [5.188, 0.77, 19.096], [8.165, 6.726, 19.11], [2.2, 3.738, 19.1], [8.706, 3.306, 19.544], [2.745, 0.338, 19.517], [5.723, 6.294, 19.524], [6.271, 2.869, 19.952], [0.314, 8.842, 19.949], [3.277, 5.856, 19.928], [3.849, 2.444, 20.352], [6.832, 8.416, 20.353], [0.867, 5.43, 20.344], [1.419, 1.977, 20.821], [4.391, 7.955, 20.772], [7.375, 4.976, 20.804], [7.944, 1.55, 21.24], [1.97, 7.54, 21.184], [4.951, 4.542, 21.155], [2.506, 4.099, 21.607], [5.493, 1.114, 21.612], [8.476, 7.104, 21.614], [0.086, 3.671, 22.051], [3.078, 0.7, 22.049], [6.04, 6.687, 22.029]]}, "structure_relaxed_in_r2scan": {"lattice_angstrom": [[8.936, 0.0, 0.0], [0.0, 8.936, 0.0], [-1.925, 1.251, 38.67]], "species": ["Ni", "Ni", "Ni", "Ni", "Ni", "Ni", "Ni", "Ni", "Ni", "Mo", "Mo", "Mo", "Ni", "Ni", "Ni", "Ni", "Ni", "Ni", "Ni", "Ni", "Ni", "Ni", "Ni", "Te", "Te", "Te", "Te", "Cd", "Cd", "Cd", "Cd", "Te", "Te", "Te", "Te", "Zn", "Zn", "Zn", "Zn", "Te", "Te", "Te", "Te", "Cd", "Cd", "Cd", "Cd", "Te", "Te", "Te", "Te", "Zn", "Zn", "Zn", "Zn", "Te", "Te", "Te", "Te", "Cd", "Cd", "Cd", "Cd", "Te", "Te", "Te", "Te", "Zn", "Zn", "Zn", "Zn", "Te", "Te", "Te", "Te", "Cd", "Cd", "Cd", "Cd", "Te", "Te", "Te", "Te", "Zn", "Zn", "Te", "Te", "Te", "Te", "Zn", "Zn", "Ni", "Ni", "Ni", "Ni", "Ni", "Ni", "Ni", "Ni", "Ni", "Ni", "Ni", "Mo", "Mo", "Mo", "Ni", "Ni", "Ni", "Ni", "Ni", "Ni", "Ni", "Ni", "Ni", "Ni", "Ni", "Ni", "Mo", "Mo", "Mo", "Ni", "Ni", "Ni", "Ni", "Ni", "Ni", "Ni", "Ni", "Ni", "Ni", "Ni", "Ni", "Mo", "Mo", "Mo", "Ni", "Ni", "Ni", "Ni", "Ni", "Ni", "Ni", "Ni", "Ni", "Ni", "Ni", "Ni", "Mo", "Mo", "Mo", "Ni", "Ni", "Ni"], "cartesian_positions_angstrom": [[5.541, 4.993, -16.273], [8.525, 1.993, -16.233], [2.579, 7.9, -16.139], [3.114, 4.537, -15.802], [6.092, 1.543, -15.782], [0.122, 7.474, -15.714], [0.688, 4.141, -15.397], [3.669, 1.075, -15.368], [6.664, 7.055, -15.364], [7.182, 3.694, -15.082], [4.261, 6.619, -14.972], [1.241, 0.677, -14.922], [7.789, 0.336, -14.571], [4.81, 3.269, -14.576], [1.805, 6.217, -14.457], [2.346, 2.859, -14.136], [5.363, 8.687, -14.082], [8.184, 5.774, -14.056], [8.863, 2.421, -13.765], [2.856, 8.211, -13.541], [3.666, 4.983, -13.326], [0.464, 7.91, -13.256], [6.477, 1.97, -13.237], [3.974, 1.485, -12.869], [1.097, 4.509, -12.747], [6.223, 4.517, -12.62], [7.184, 8.595, -12.263], [4.693, 7.03, -12.012], [1.146, 1.092, -11.816], [1.888, 7.214, -11.013], [6.74, 2.256, -10.516], [0.278, 2.15, -9.308], [4.266, 6.811, -9.279], [8.604, 6.656, -9.385], [4.26, 2.301, -9.319], [0.004, -0.142, -7.856], [0.049, 4.596, -7.839], [4.472, 0.133, -7.829], [4.464, 4.465, -7.851], [6.702, 8.936, -6.376], [6.702, 4.468, -6.376], [2.234, 0.0, -6.376], [2.234, 4.468, -6.376], [6.702, 6.702, -4.653], [6.702, 2.234, -4.653], [2.234, 6.702, -4.653], [2.234, 2.234, -4.653], [8.936, 6.702, -2.929], [0.0, 2.234, -2.929], [4.468, 6.702, -2.929], [4.468, 2.234, -2.929], [0.0, 0.0, -1.464], [0.0, 4.468, -1.464], [4.468, 0.0, -1.464], [4.468, 4.468, -1.464], [6.702, 8.936, 0.0], [6.702, 4.468, 0.0], [2.234, 0.0, 0.0], [2.234, 4.468, 0.0], [6.702, 6.702, 1.724], [6.702, 2.234, 1.724], [2.234, 6.702, 1.724], [2.234, 2.234, 1.724], [8.936, 6.702, 3.447], [0.0, 2.234, 3.447], [4.468, 6.702, 3.447], [4.468, 2.234, 3.447], [0.0, 0.0, 4.912], [0.0, 4.468, 4.912], [4.468, 0.0, 4.912], [4.468, 4.468, 4.912], [6.702, 8.936, 6.376], [6.702, 4.468, 6.376], [2.234, 0.0, 6.376], [2.234, 4.468, 6.376], [6.614, 6.705, 8.139], [6.789, 2.244, 8.046], [2.286, 6.705, 8.142], [2.263, 2.23, 8.105], [4.562, 2.102, 9.735], [8.909, 6.894, 9.809], [8.938, 1.956, 9.856], [4.449, 6.826, 10.039], [0.09, 4.429, 10.129], [4.321, 4.391, 10.804], [1.895, 4.652, 12.368], [2.959, 1.106, 12.608], [6.897, 8.332, 12.828], [6.449, 3.929, 13.144], [0.248, 0.895, 13.32], [3.506, 6.917, 13.333], [3.921, 3.453, 13.586], [1.008, 6.517, 13.718], [7.499, 6.07, 14.021], [1.521, 2.898, 14.072], [4.69, 8.99, 14.094], [2.108, 8.555, 14.531], [8.049, 2.576, 14.588], [5.077, 5.524, 14.576], [5.637, 2.18, 14.917], [8.588, 8.082, 14.88], [2.657, 5.127, 14.946], [0.238, 4.691, 15.272], [3.24, 1.72, 15.396], [6.175, 7.611, 15.419], [0.745, 1.271, 15.77], [3.756, 7.233, 15.78], [6.754, 4.289, 15.804], [1.324, 6.839, 16.156], [7.286, 0.849, 16.201], [4.295, 3.832, 16.176], [4.886, 0.417, 16.578], [1.864, 3.37, 16.586], [7.86, 6.36, 16.627], [2.44, 8.909, 17.007], [5.418, 5.914, 17.054], [8.397, 2.946, 17.03], [5.97, 2.519, 17.441], [8.936, 8.469, 17.447], [2.968, 5.488, 17.432], [3.528, 2.084, 17.854], [6.512, 8.038, 17.873], [0.55, 5.056, 17.82], [1.108, 1.652, 18.265], [4.08, 7.61, 18.256], [7.064, 4.624, 18.277], [7.614, 1.206, 18.716], [1.643, 7.16, 18.694], [4.618, 4.172, 18.699], [5.184, 0.764, 19.11], [8.164, 6.717, 19.129], [2.196, 3.733, 19.106], [8.706, 3.304, 19.546], [2.748, 0.338, 19.525], [5.723, 6.291, 19.534], [6.278, 2.87, 19.954], [0.322, 8.849, 19.954], [3.282, 5.858, 19.93], [3.85, 2.435, 20.363], [6.834, 8.412, 20.361], [0.866, 5.414, 20.357], [1.417, 1.988, 20.827], [4.387, 7.96, 20.787], [7.375, 4.985, 20.817], [7.947, 1.537, 21.263], [1.959, 7.533, 21.197], [4.948, 4.526, 21.166], [2.515, 4.107, 21.614], [5.499, 1.121, 21.62], [8.474, 7.113, 21.62], [0.085, 3.674, 22.058], [3.07, 0.694, 22.053], [6.034, 6.69, 22.043]]}}, {"contact_face": "(121)", "contact_strains_percent": [0.6, -3.9], "area_angstrom2": 79.8, "formula": "Cd16Mo21Ni83Te37Zn16", "electron_barrier_eV": 0.85, "hole_barrier_eV": 0.62, "interface_energy_J_per_m2": 1.28, "depth_of_the_deepest_atom_whose_bonding_differs_from_the_bulks_angstrom": 3.5, "k_mesh": [4, 4, 1], "largest_force_eV_per_angstrom": 0.054, "relaxation_settled": true, "thickest_mixed_layer_angstrom": 0.0, "contact_atoms": 104, "contact_atoms_over_3.6_angstrom_from_the_semiconductors": 72, "structure_from_the_learned_potential": {"lattice_angstrom": [[8.936, 0.0, 0.0], [0.0, 8.936, 0.0], [-1.853, -3.32, 41.545]], "species": ["Ni", "Mo", "Mo", "Ni", "Ni", "Ni", "Ni", "Mo", "Ni", "Ni", "Ni", "Ni", "Ni", "Ni", "Ni", "Ni", "Mo", "Ni", "Ni", "Ni", "Ni", "Ni", "Ni", "Ni", "Ni", "Ni", "Ni", "Mo", "Mo", "Te", "Te", "Te", "Te", "Te", "Cd", "Cd", "Cd", "Cd", "Te", "Te", "Te", "Te", "Zn", "Zn", "Zn", "Zn", "Te", "Te", "Te", "Te", "Cd", "Cd", "Cd", "Cd", "Te", "Te", "Te", "Te", "Zn", "Zn", "Zn", "Zn", "Te", "Te", "Te", "Te", "Cd", "Cd", "Cd", "Cd", "Te", "Te", "Te", "Te", "Zn", "Zn", "Zn", "Zn", "Te", "Te", "Te", "Te", "Cd", "Cd", "Cd", "Cd", "Te", "Te", "Te", "Te", "Zn", "Zn", "Te", "Zn", "Te", "Te", "Te", "Zn", "Ni", "Ni", "Ni", "Ni", "Ni", "Ni", "Ni", "Mo", "Ni", "Ni", "Mo", "Ni", "Mo", "Ni", "Ni", "Mo", "Ni", "Ni", "Ni", "Ni", "Ni", "Ni", "Ni", "Mo", "Ni", "Ni", "Ni", "Ni", "Ni", "Mo", "Ni", "Ni", "Ni", "Ni", "Ni", "Ni", "Mo", "Mo", "Mo", "Ni", "Ni", "Ni", "Ni", "Ni", "Ni", "Ni", "Ni", "Ni", "Ni", "Ni", "Ni", "Mo", "Mo", "Mo", "Ni", "Ni", "Ni", "Ni", "Ni", "Ni", "Ni", "Ni", "Ni", "Ni", "Ni", "Ni", "Mo", "Mo", "Mo", "Ni", "Ni", "Ni", "Ni", "Ni", "Ni"], "cartesian_positions_angstrom": [[6.437, 8.364, -16.657], [1.675, 7.167, -16.635], [7.636, 4.195, -16.649], [8.206, 6.589, -16.69], [1.072, 4.816, -16.643], [3.487, 5.394, -16.626], [8.828, 0.057, -16.652], [4.637, 1.234, -16.632], [0.505, 2.417, -16.612], [2.86, 3.03, -16.615], [7.047, 1.823, -16.62], [4.069, 7.793, -16.601], [5.244, 3.632, -16.586], [2.256, 0.649, -16.586], [5.844, 6.012, -16.573], [2.399, 4.48, -14.684], [7.839, 7.996, -14.689], [6.068, 0.835, -14.638], [3.058, 6.806, -14.601], [8.465, 1.434, -14.601], [0.099, 3.832, -14.582], [4.324, 2.587, -14.577], [6.688, 3.175, -14.571], [7.324, 5.631, -14.556], [3.689, 0.194, -14.54], [1.241, 8.54, -14.538], [5.464, 7.375, -14.537], [4.85, 4.99, -14.461], [1.911, 2.028, -14.464], [0.781, 6.138, -13.553], [3.253, 3.628, -12.514], [2.293, 0.229, -12.358], [6.642, 8.871, -12.361], [6.678, 4.526, -12.351], [0.144, 2.494, -12.203], [4.175, 6.846, -12.197], [6.513, 2.18, -10.397], [6.867, 6.703, -10.293], [0.128, 2.302, -9.331], [4.3, 6.647, -9.317], [0.439, 6.729, -9.359], [4.069, 2.158, -9.278], [0.023, -0.064, -7.867], [0.016, 4.589, -7.853], [4.456, -0.002, -7.825], [4.452, 4.348, -7.838], [6.702, 8.936, -6.376], [6.702, 4.468, -6.376], [2.234, 0.0, -6.376], [2.234, 4.468, -6.376], [6.702, 6.702, -4.653], [6.702, 2.234, -4.653], [2.234, 6.702, -4.653], [2.234, 2.234, -4.653], [8.936, 6.702, -2.929], [0.0, 2.234, -2.929], [4.468, 6.702, -2.929], [4.468, 2.234, -2.929], [0.0, 0.0, -1.464], [0.0, 4.468, -1.464], [4.468, 0.0, -1.464], [4.468, 4.468, -1.464], [6.702, 8.936, 0.0], [6.702, 4.468, 0.0], [2.234, 0.0, 0.0], [2.234, 4.468, 0.0], [6.702, 6.702, 1.724], [6.702, 2.234, 1.724], [2.234, 6.702, 1.724], [2.234, 2.234, 1.724], [8.936, 6.702, 3.447], [0.0, 2.234, 3.447], [4.468, 6.702, 3.447], [4.468, 2.234, 3.447], [0.0, 0.0, 4.912], [0.0, 4.468, 4.912], [4.468, 0.0, 4.912], [4.468, 4.468, 4.912], [6.702, 8.936, 6.376], [6.702, 4.468, 6.376], [2.234, 0.0, 6.376], [2.234, 4.468, 6.376], [6.622, 6.686, 8.129], [6.668, 2.212, 8.085], [2.304, 6.68, 8.098], [2.294, 2.216, 8.103], [8.934, 2.654, 9.66], [4.493, 2.48, 9.803], [0.022, 6.921, 9.804], [4.441, 6.693, 10.007], [8.859, 0.392, 10.755], [4.371, 0.202, 10.924], [7.048, 4.193, 12.344], [0.1, 6.257, 12.359], [2.198, 4.3, 12.391], [6.651, 8.753, 12.415], [2.106, 0.528, 12.495], [4.677, 5.647, 12.552], [6.566, 7.154, 14.445], [0.039, 7.75, 14.468], [8.348, 5.343, 14.477], [3.035, 1.818, 14.515], [3.622, 4.186, 14.543], [5.954, 4.829, 14.544], [0.649, 1.165, 14.568], [1.81, 5.963, 14.564], [1.202, 3.537, 14.567], [5.405, 2.398, 14.562], [4.777, 0.013, 14.583], [2.418, 8.282, 14.589], [7.798, 2.942, 14.622], [7.206, 0.649, 14.629], [4.187, 6.6, 14.663], [7.978, 6.76, 16.54], [0.828, 4.95, 16.584], [5.606, 6.162, 16.581], [4.408, 1.39, 16.607], [7.397, 4.357, 16.601], [2.618, 3.174, 16.598], [8.571, 0.192, 16.6], [6.162, 8.549, 16.594], [4.992, 3.779, 16.606], [1.427, 7.353, 16.644], [3.195, 5.567, 16.627], [0.25, 2.584, 16.636], [3.803, 7.942, 16.653], [6.789, 1.968, 16.651], [2.013, 0.806, 16.654], [8.755, 3.948, 18.674], [2.792, 6.93, 18.694], [5.773, 0.965, 18.682], [0.415, 6.338, 18.665], [3.405, 0.387, 18.704], [6.385, 3.361, 18.686], [5.195, 7.517, 18.705], [8.172, 1.554, 18.71], [2.205, 4.545, 18.694], [6.983, 5.721, 18.665], [1.023, 8.703, 18.705], [4.001, 2.746, 18.689], [7.584, 8.108, 18.67], [1.634, 2.161, 18.719], [4.607, 5.142, 18.69], [5.972, 4.718, 20.74], [0.015, 7.696, 20.75], [2.994, 1.743, 20.769], [6.582, 7.106, 20.753], [0.624, 1.153, 20.775], [3.594, 4.133, 20.755], [2.408, 8.291, 20.781], [5.384, 2.329, 20.757], [8.364, 5.312, 20.757], [4.19, 6.491, 20.77], [7.176, 0.524, 20.762], [1.214, 3.516, 20.781], [4.803, 8.882, 20.791], [7.781, 2.924, 20.773], [1.812, 5.905, 20.782], [3.182, 5.487, 22.823], [6.173, 8.456, 22.834], [0.213, 2.504, 22.831], [3.793, 7.886, 22.854], [6.771, 1.913, 22.818], [0.803, 4.899, 22.877], [8.563, 0.119, 22.844], [2.609, 3.104, 22.852], [5.578, 6.078, 22.818], [1.403, 7.259, 22.848], [4.387, 1.309, 22.862], [7.368, 4.281, 22.83], [2.023, 0.713, 22.873], [4.989, 3.693, 22.833], [7.978, 6.674, 22.853]]}, "structure_relaxed_in_r2scan": {"lattice_angstrom": [[8.936, 0.0, 0.0], [0.0, 8.936, 0.0], [-1.867, -3.351, 41.575]], "species": ["Ni", "Mo", "Mo", "Ni", "Ni", "Ni", "Ni", "Mo", "Ni", "Ni", "Ni", "Ni", "Ni", "Ni", "Ni", "Ni", "Mo", "Ni", "Ni", "Ni", "Ni", "Ni", "Ni", "Ni", "Ni", "Ni", "Ni", "Mo", "Mo", "Te", "Te", "Te", "Te", "Te", "Cd", "Cd", "Cd", "Cd", "Te", "Te", "Te", "Te", "Zn", "Zn", "Zn", "Zn", "Te", "Te", "Te", "Te", "Cd", "Cd", "Cd", "Cd", "Te", "Te", "Te", "Te", "Zn", "Zn", "Zn", "Zn", "Te", "Te", "Te", "Te", "Cd", "Cd", "Cd", "Cd", "Te", "Te", "Te", "Te", "Zn", "Zn", "Zn", "Zn", "Te", "Te", "Te", "Te", "Cd", "Cd", "Cd", "Cd", "Te", "Te", "Te", "Te", "Zn", "Zn", "Te", "Zn", "Te", "Te", "Te", "Zn", "Ni", "Ni", "Ni", "Ni", "Ni", "Ni", "Ni", "Mo", "Ni", "Ni", "Mo", "Ni", "Mo", "Ni", "Ni", "Mo", "Ni", "Ni", "Ni", "Ni", "Ni", "Ni", "Ni", "Mo", "Ni", "Ni", "Ni", "Ni", "Ni", "Mo", "Ni", "Ni", "Ni", "Ni", "Ni", "Ni", "Mo", "Mo", "Mo", "Ni", "Ni", "Ni", "Ni", "Ni", "Ni", "Ni", "Ni", "Ni", "Ni", "Ni", "Ni", "Mo", "Mo", "Mo", "Ni", "Ni", "Ni", "Ni", "Ni", "Ni", "Ni", "Ni", "Ni", "Ni", "Ni", "Ni", "Mo", "Mo", "Mo", "Ni", "Ni", "Ni", "Ni", "Ni", "Ni"], "cartesian_positions_angstrom": [[6.441, 8.378, -16.683], [1.684, 7.181, -16.657], [7.631, 4.212, -16.668], [8.22, 6.602, -16.706], [1.058, 4.83, -16.657], [3.489, 5.412, -16.647], [8.833, 0.062, -16.659], [4.64, 1.251, -16.657], [0.5, 2.428, -16.634], [2.863, 3.047, -16.635], [7.045, 1.838, -16.637], [4.08, 7.803, -16.616], [5.254, 3.652, -16.585], [2.269, 0.655, -16.591], [5.854, 6.034, -16.572], [2.384, 4.484, -14.71], [7.843, 8.004, -14.712], [6.067, 0.834, -14.657], [3.079, 6.804, -14.615], [8.467, 1.439, -14.601], [0.099, 3.826, -14.593], [4.302, 2.587, -14.598], [6.686, 3.176, -14.585], [7.35, 5.64, -14.565], [3.679, 0.187, -14.544], [1.245, 8.526, -14.544], [5.474, 7.384, -14.477], [4.861, 4.983, -14.483], [1.91, 2.02, -14.492], [0.81, 6.143, -13.562], [3.253, 3.689, -12.537], [2.296, 0.265, -12.376], [6.599, 8.826, -12.393], [6.708, 4.521, -12.383], [0.17, 2.523, -12.21], [4.126, 6.819, -12.185], [6.47, 2.156, -10.451], [6.88, 6.684, -10.281], [0.084, 2.276, -9.332], [4.308, 6.653, -9.3], [0.456, 6.719, -9.353], [4.044, 2.172, -9.281], [0.015, -0.083, -7.862], [0.006, 4.582, -7.857], [4.465, 0.019, -7.828], [4.459, 4.341, -7.831], [6.702, 8.936, -6.376], [6.702, 4.468, -6.376], [2.234, 0.0, -6.376], [2.234, 4.468, -6.376], [6.702, 6.702, -4.653], [6.702, 2.234, -4.653], [2.234, 6.702, -4.653], [2.234, 2.234, -4.653], [8.936, 6.702, -2.929], [0.0, 2.234, -2.929], [4.468, 6.702, -2.929], [4.468, 2.234, -2.929], [0.0, 0.0, -1.464], [0.0, 4.468, -1.464], [4.468, 0.0, -1.464], [4.468, 4.468, -1.464], [6.702, 8.936, 0.0], [6.702, 4.468, 0.0], [2.234, 0.0, 0.0], [2.234, 4.468, 0.0], [6.702, 6.702, 1.724], [6.702, 2.234, 1.724], [2.234, 6.702, 1.724], [2.234, 2.234, 1.724], [8.936, 6.702, 3.447], [0.0, 2.234, 3.447], [4.468, 6.702, 3.447], [4.468, 2.234, 3.447], [0.0, 0.0, 4.912], [0.0, 4.468, 4.912], [4.468, 0.0, 4.912], [4.468, 4.468, 4.912], [6.702, 8.936, 6.376], [6.702, 4.468, 6.376], [2.234, 0.0, 6.376], [2.234, 4.468, 6.376], [6.617, 6.692, 8.126], [6.675, 2.21, 8.081], [2.309, 6.683, 8.102], [2.293, 2.214, 8.098], [8.94, 2.63, 9.66], [4.495, 2.516, 9.789], [0.019, 6.872, 9.804], [4.453, 6.7, 10.012], [8.9, 0.355, 10.723], [4.393, 0.228, 10.895], [7.016, 4.152, 12.371], [0.066, 6.333, 12.386], [2.166, 4.311, 12.408], [6.668, 8.836, 12.423], [2.163, 0.514, 12.507], [4.688, 5.698, 12.568], [6.558, 7.177, 14.365], [0.042, 7.751, 14.462], [8.338, 5.35, 14.466], [3.036, 1.832, 14.513], [3.62, 4.217, 14.53], [5.954, 4.845, 14.544], [0.661, 1.169, 14.594], [1.823, 5.981, 14.577], [1.218, 3.542, 14.575], [5.414, 2.42, 14.565], [4.777, 0.018, 14.539], [2.407, 8.305, 14.608], [7.823, 2.938, 14.633], [7.222, 0.644, 14.648], [4.189, 6.623, 14.67], [7.967, 6.76, 16.535], [0.818, 4.957, 16.574], [5.608, 6.163, 16.585], [4.402, 1.386, 16.576], [7.39, 4.35, 16.596], [2.628, 3.181, 16.599], [8.576, 0.191, 16.609], [6.158, 8.54, 16.579], [4.998, 3.77, 16.617], [1.406, 7.349, 16.647], [3.197, 5.573, 16.623], [0.259, 2.589, 16.654], [3.792, 7.954, 16.644], [6.791, 1.981, 16.66], [2.023, 0.805, 16.669], [8.759, 3.952, 18.677], [2.797, 6.93, 18.695], [5.78, 0.968, 18.676], [0.42, 6.334, 18.674], [3.416, 0.381, 18.714], [6.392, 3.362, 18.705], [5.196, 7.522, 18.713], [8.175, 1.557, 18.721], [2.204, 4.544, 18.696], [6.982, 5.724, 18.66], [1.018, 8.711, 18.707], [4.002, 2.748, 18.683], [7.578, 8.103, 18.659], [1.634, 2.16, 18.728], [4.6, 5.143, 18.681], [5.973, 4.717, 20.746], [0.018, 7.693, 20.755], [3.003, 1.737, 20.778], [6.586, 7.102, 20.766], [0.63, 1.146, 20.792], [3.594, 4.126, 20.761], [2.407, 8.286, 20.787], [5.382, 2.324, 20.764], [8.36, 5.309, 20.766], [4.186, 6.49, 20.766], [7.168, 0.521, 20.759], [1.206, 3.514, 20.781], [4.795, 8.878, 20.803], [7.771, 2.916, 20.786], [1.8, 5.899, 20.782], [3.183, 5.476, 22.827], [6.17, 8.446, 22.85], [0.208, 2.493, 22.845], [3.792, 7.871, 22.87], [6.769, 1.894, 22.836], [0.802, 4.879, 22.902], [8.56, 0.1, 22.85], [2.599, 3.095, 22.86], [5.575, 6.068, 22.828], [1.397, 7.249, 22.854], [4.375, 1.312, 22.878], [7.352, 4.273, 22.836], [2.013, 0.698, 22.882], [4.975, 3.683, 22.833], [7.971, 6.658, 22.861]]}}], "notes_on_the_results": {"notes": ["in cells 1, 2 and 3 the two interfaces together are rich in the semiconductor's anions, as the search could choose among a face's endings and add atoms; a real contact with fewer to draw on could have another barrier", "the search could add or remove atoms at the chemical potentials given, as if from a reservoir, and the interface energy includes what that gained; had the two crystals been their only source, with pure elements left over or the alloy's proportions shifted, the same cells would give 1.43 J/m², or less if those elements reacted in turn", "along (001) this ordered alloy is a stack of pure planes, and the search tried only three of each face's four endings, so which parent compound's layer meets the contact, and a surplus of up to a plane, may come from that limit or from only a slight preference"]}, "run_times": ["structure search with the learned potential PET-MAD, 4 runs (153 to 254 atoms): 914 to 2,036 s each on 16 vCPUs (AMD EPYC).", "r²SCAN relaxation in our DFT code (254 atoms): 403 s on 60 vCPUs (AMD EPYC).", "r²SCAN single point in our DFT code (254 atoms): 2,595 s on 60 vCPUs (Intel Xeon).", "r²SCAN relaxation in our DFT code, 2 runs (153 to 173 atoms): 276 to 544 s each on 16 vCPUs (AMD EPYC).", "r²SCAN single point in our DFT code, 2 runs (153 to 173 atoms): 239 to 326 s each on 60 vCPUs (Intel Xeon)."]}